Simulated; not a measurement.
{"formula": "BaHfSe2S", "space_group": "P4/mmm", "property": "band gap under pressure", "method": {"name": "r²SCAN+rVV10, from cells of slightly less and more volume with the shape and atoms relaxed, at 0 K", "program": "dft", "known_error": "In our tests of r²SCAN on nine mostly stiff crystals without moments, the gap's dE/d ln V was on average 1.0 eV from the measured one and its dE/dP 7 meV per GPa, though a soft crystal's error per GPa can be many times that."}, "notes": ["The slopes leave out spin–orbit coupling, which can change them.", "The remaining notes are on the crystal's structure and ground state.", "With spin–orbit coupling a gap in r²SCAN+rVV10 is usually too narrow, so it needn't be nearer the real one than the gap without."], "caution": "The crystal's structure or ground state is in some doubt; see the notes after the results.", "structure": {"cell": {"a": 5.226, "c": 4.934}, "sites": [["Ba", "1a", 0, 0, 0], ["Hf", "1d", 0.5, 0.5, 0.5], ["Se", "2e", 0, 0.5, 0.5], ["S", "1c", 0.5, 0.5, 0]], "relaxed_in": "r²SCAN+rVV10", "starting_structure": "a calculated one from the Alexandria database"}, "values": {"gap_slope_with_pressure_meV_per_GPa": -25.5, "gap_slope_with_log_volume_eV": 1.88, "least_direct_gap_slope_with_log_volume_eV": 2.58, "hydrostatic_bulk_modulus_GPa": 73.9}, "ground_state": {"method": "r²SCAN+rVV10", "program": "dft", "energy_above_hull_meV_per_atom": 73, "band_gap_eV": 0.68, "band_gap_with_spin_orbit_eV": 0.54, "magnetic_order": "none"}, "notes_on_the_results": {"notes": ["With 2% less and more volume (steps of 0.02 in ln V), and the shape and atoms relaxed, the pressure changes by +1.54 and −1.42 GPa, which is a bulk modulus of 73.9 GPa. Each 1% of volume changes a by 0.36% and c by 0.28%.", "The r²SCAN+rVV10 gap changes by −39 meV when squeezed and by +36 meV when stretched, so dE/d ln V is 1.88 eV and dE/dP is −25.5 meV per GPa.", "The least direct gap changes by −54 meV when squeezed and by +49 meV when stretched, so its dE/d ln V is 2.58 eV and its dE/dP is −34.9 meV per GPa.", "The remaining notes are on the crystal's structure and ground state.", "At its size, the gap in r²SCAN+rVV10 is typically 20 to 40% too narrow, by our tests, and can be under half the real one."]}, "run_times": {"this_property": ["r²SCAN+rVV10 relaxation in a fixed cell, 5 runs (5 atoms, 288 k-points, 1 step): 10 to 13 s each on 4 vCPUs (AMD EPYC), summing to 59 s.", "r²SCAN+rVV10 single point with band energies, 3 runs (5 atoms, 180 k-points, bands at 24 k-points): 9 to 10 s each on 4 vCPUs (AMD EPYC), summing to 29 s.", "Together these used 5.9 vCPU-minutes."]}}